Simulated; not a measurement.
{"formula": "Y2Rh5InGa2", "space_group": "P4/mbm", "property": "optical response and colour of a metal", "method": {"name": "r²SCAN", "program": "dft", "known_error": "In our tests on 21 metals, its reflectance near 633 nm missed the measured one by 4 percentage points in the median, but by 19 to 28 in copper, TiN and AuAl₂, and in an earlier test by 38 in VN."}, "notes": ["The spectrum is that of independent particles, without local fields or spin–orbit coupling. The free electrons' damping isn't calculated, but taken as 0.1 eV. The transitions between bands are smeared by 0.1 eV, and their lifetimes, which would smooth peaks and dips, are left out.", "A reflectance is a flat surface's at normal incidence, and the colour is that of its mirror reflection in daylight. They and ε are means over polarisations. The film is free-standing and has that mean ε, and the sunlight is AM1.5G. The sphere is far smaller than the wavelength, and a value for a range is a mean over photon energy.", "The lowest plasmon is taken as the first energy at which ε₁ rises through zero with an ε₂ under 2, or under 5 if that zero is sharp. The strongest peak of energy loss can lie far higher. Over 8 eV ε₁ often grazes zero, so the plasmon can be many eV wide, and another zero could have counted. Its energy hasn't been tested against measurement."], "values": {"unscreened_plasma_energy_of_free_electrons_eV": 3.71, "least_unscreened_plasma_energy_over_polarisations_eV": 2.7, "polarisation_of_plasmon_and_onset": "along c", "lowest_plasmon_eV": 12.01, "interband_onset_eV": null, "reflectance_percent": {"450 nm": 44, "550 nm": 56, "633 nm": 59, "650 nm": 60}, "permittivity_at_633_nm": {"ε1": -3.8, "ε2": 20}, "interband_ε2": {"0.5 eV": 40, "0.75 eV": 24, "1 eV": 33, "1.25 eV": 29, "1.5 eV": 28, "2 eV": 19, "3 eV": 10, "5 eV": 9.0}, "plasmonic_quality_−ε1/ε2_at_633_nm": 0.19, "colour_CIELAB": {"L*": 79, "a*": -1, "b*": 12, "C*": 12}, "sunlight_absorbed_by_an_opaque_piece_percent": 43, "daylight_through_a_10_nm_film_percent": 27, "width_of_hyperbolic_range_eV": 0.0, "absorption_of_a_small_sphere_in_water_um2_per_um3": {"400 to 700 nm": 19, "700 to 1350 nm": 4.5}, "mean_interband_ε2_from_800_to_2500_nm": 29}, "structure": {"cell": {"a": 9.798, "c": 3.553}, "sites": [["Y", "4g", 0.1744, 0.6744, 0], ["Rh", "2c", 0, 0.5, 0.5], ["Rh", "8j", 0.0689, 0.2089, 0.5], ["In", "2a", 0, 0, 0], ["Ga", "4g", 0.3765, 0.8765, 0]], "relaxed_in": "r²SCAN", "starting_structure": "a calculated one from the Alexandria database"}, "ground_state": {"method": "r²SCAN", "program": "dft", "energy_above_hull_meV_per_atom": 0, "magnetic_order": "none"}, "notes_on_the_results": {"notes": ["The free electrons' plasma energy is 3.71 eV (2.7 across c and 5.2 along c). The plasmon is given for light polarised along c, where the crystal conducts best. That polarisation's ε₁ first rises through zero at 0.91 eV, but with an ε₂ of 36 that is too damped to count as a plasmon. The lowest zero that is sharp, or has little loss, is the plasmon at 12.01 eV.", "Up to 8 eV, the mean ε₂ of the transitions between bands has a local peak of 33 at 1.1 eV. For light polarised along c, the ε₂ of the transitions between bands is already over 1 at 0.3 eV, the lowest energy that is looked at, so no onset is given. A clear window, in which it stays under 1 just above the plasmon, is looked for only where the plasmon lies under 5 eV.", "At 633 nm, by axis, ε is 0.68 + 22i across c and −13 + 16i along c. Depending on the polarisation, it reflects 54% across c and 69% along c, a contrast of 15 points.", "The absorption of a small sphere of it in water has no strong, clear peak between 0.5 and 5 eV, but rises to 58 μm² per μm³ by 5 eV. The sphere's plasmon needs ε₁ near −3.5 and a small ε₂.", "From 1.01 eV to 2.05 eV, ε₁ is negative for one polarisation and positive for another, and that is the widest of several such stretches. But to count as hyperbolic it has to be larger in size than ε₂ in both, and no such range is 0.05 eV wide. Within that stretch it comes nearest at 1.36 eV, where ε is 8.9 + 25i across c and −12 + 31i along c."]}, "run_times": {"this_property": ["r²SCAN single point with independent-particle optics (20 atoms, 192 k-points, 96-point k-mesh for the optics, 321 bands, k·p interpolation between the k-points): 3.9 min on 4 vCPUs (AMD EPYC)."]}}